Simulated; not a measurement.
{"formula": "C5H8BrCuF2NO2", "space_group": "P2_1/m", "property": "band gap", "method": {"name": "HSE06, without phonons or spin–orbit coupling", "program": "dft", "known_error": "In our tests on nine magnetic oxides of copper, HSE06's gap was always wider than the measured one, by 1.4 eV on average."}, "notes": ["Excitations within a partly filled d shell can absorb light far below this gap.", "Coordinates of k are in the reciprocal axes of the conventional cell.", "The remaining notes are on the crystal's structure and ground state.", "r²SCAN binds monovalent Cu in oxides too weakly against divalent Cu and the metal, by about 0.1 eV for each Cu atom in our test against measurement. So it makes Cu₂O unstable against CuO and Cu, though the real one is stable. r²SCAN binds monovalent Cu in halides too weakly against divalent Cu and the metal, by 0.3 to 0.5 eV for each Cu atom in our tests against measurement. So it makes the real CuCl, CuBr and CuI unstable, and halides with less Cu too stable.", "r²SCAN+rVV10 can choose the wrong magnetic order, or give one to a crystal that really has none."], "values": {"band_gap_eV": 4.0, "gap_type": "direct", "valence_top_at": "zone-boundary point k = (0.5, 0, 0)", "conduction_bottom_at": "zone-boundary point k = (0.5, 0, 0)", "least_direct_gap_eV": 4.0, "sizes_of_the_largest_moments_within_atomic_spheres_μB": {"Cu": 0.8}}, "structure": {"cell": {"a": 7.688, "b": 6.59, "c": 8.457, "beta": 105.67}, "sites": [["N", "2e", 0.136, 0.25, 0.1556], ["H", "2e", 0.308, 0.25, 0.8305], ["H", "2e", 0.3979, 0.25, 0.1391], ["H", "2e", 0.8659, 0.25, 0.1515], ["H", "2e", 0.984, 0.25, 0.6809], ["H", "4f", 0.1749, 0.569, 0.5784], ["H", "4f", 0.3791, 0.5688, 0.5775], ["Cu", "2e", 0.2196, 0.25, 0.4017], ["C", "2e", 0.0259, 0.25, 0.8141], ["C", "2e", 0.2076, 0.25, 0.8983], ["C", "2e", 0.258, 0.25, 0.0681], ["C", "2e", 0.9015, 0.25, 0.9062], ["C", "2e", 0.9594, 0.25, 0.0762], ["O", "4f", 0.2765, 0.0204, 0.5772], ["Br", "2e", 0.6523, 0.25, 0.7992], ["F", "2e", 0.4649, 0.25, 0.403], ["F", "2e", 0.9783, 0.25, 0.4185]], "relaxed_in": "r²SCAN+rVV10", "starting_structure": "a measured one from the Crystallography Open Database"}, "ground_state": {"method": "r²SCAN+rVV10", "program": "dft", "energy_above_hull_meV_per_atom": 209, "band_gap_eV": 2.0, "magnetic_order": "antiferromagnetic"}, "notes_on_the_results": {"notes": ["The conduction bands are as low at Γ, to within 0.01 eV."]}, "run_times": {"this_property": ["HSE06 single point with band energies (40 atoms, 24 k-points, bands at 4 k-points, spin-polarised): 67 s on 16 vCPUs (AMD EPYC)."]}}